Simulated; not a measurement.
{"formula": "CaZrZn", "space_group": "I4/mmm", "property": "electric field gradients and quadrupole couplings", "method": {"name": "r²SCAN", "program": "dft", "known_error": "In our tests on 74 crystals, 83 quadrupole couplings of various elements lay typically 10% from the measured ones, and within 25% four times in five, though small ones can be far off."}, "notes": ["The gradients are for atoms at rest. Vzz is the tensor's principal value of largest size. A coupling is the size of eQVzz/h, for the isotope's tabulated quadrupole moment Q (Stone, IAEA, INDC(NDS)-0833, 2021)."], "caution": "Some of these results are doubtful; see the notes after them.", "structure": {"cell": {"a": 3.467, "c": 24.922}, "sites": [["Ca", "4e", 0, 0, 0.0714], ["Zr", "4e", 0, 0, 0.2101], ["Zn", "4e", 0, 0, 0.3489]], "relaxed_in": "r²SCAN", "starting_structure": "a calculated one from the Alexandria database"}, "values": {"sites": {"Ca": {"Vzz_1e21_V_per_m2": -0.61, "asymmetry": 0.0, "isotope": "43Ca", "quadrupole_coupling_size_MHz": 0.598, "highest_NQR_line_MHz": 0.128}, "Zr": {"Vzz_1e21_V_per_m2": 5.43, "asymmetry": 0.0, "isotope": "91Zr", "quadrupole_coupling_size_MHz": 23.1, "highest_NQR_line_MHz": 6.94}, "Zn": {"Vzz_1e21_V_per_m2": -0.91, "asymmetry": 0.0, "Vzz_axis": "along c", "isotope": "67Zn", "quadrupole_coupling_size_MHz": 2.68, "highest_NQR_line_MHz": 0.803}}}, "ground_state": {"method": "r²SCAN", "program": "dft", "energy_above_hull_meV_per_atom": 107, "magnetic_order": "none"}, "notes_on_the_results": {"notes": ["At Ca and Zr, a coarser mesh of k-points may change the gradient by up to a quarter, or by 0.04 × 10²¹ V/m² where it is small."]}, "run_times": {"this_property": ["r²SCAN single point with electric field gradients (6 atoms, 3,125 k-points): 15 s on 16 vCPUs (Intel Xeon).", "r²SCAN single point with electric field gradients (6 atoms, 1,323 k-points): 34 s on 4 vCPUs (Intel Xeon).", "Together these used 6.3 vCPU-minutes."]}}